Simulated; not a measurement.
{"molecule": "AlCl2(Me-amd)", "what": "The cross section and rate for the ionisation of dichloro(N,N'-dimethylacetamidinato)aluminium by electrons, with its polarisability, in the gas", "formula": "C4H9AlCl2N2", "ligands": {"Me-amd": "N,N'-dimethylacetamidinato"}, "about": "Each species is calculated as one molecule in vacuum, in its lowest form found. Molecules are chosen to fill series, and some have never been made.", "series": ["The ions of MCl2(Me-amd), in the gas", "The ions of AlCl2X, in the gas"], "method": {"structure": "The lowest form found of the neutral, a singlet, from starts that the learned potential OrbMol-v2 proposed. It was relaxed in ωB97X-D3(BJ), in PySCF.", "cross_section": "The binary-encounter-Bethe (BEB) model of Kim and Rudd (Phys. Rev. A 50, 3954), a formula with no fitted constant, on the binding and kinetic energies of Hartree–Fock orbitals from PySCF 2.15.1. Those are in def2-TZVP. The level with the largest share (100%) of the orbital that ωB97X-D3(BJ)'s ion lacks is moved to ωB97M-V's vertical ionisation energy, as is any that lies above that, and the others keep Hartree–Fock's energies, which are often too deep. The rates depend strongly on those levels, so they're rougher than the peak. It's the total over all the ions that a collision gives, but leaves out excitation followed by autoionisation. Orbitals of like energies are listed together. Atoms beyond Ne have that basis uncontracted, and SBKJC core potentials, after Huo and Kim (Chem. Phys. Lett. 319, 576). Ionisation from those cores is left out.", "on_G₀W₀'s_levels": "The same sum, on ωB97X-D3(BJ)'s orbitals in that basis, with their binding energies from PySCF's G₀W₀ (density-fitted, by analytic continuation), and with no level moved. Each estimates a band of the photoelectron spectrum, without spin–orbit coupling, though beyond about 20 eV a real band often breaks up into satellites. Levels that DFT puts deeper than 40 eV only keep DFT's energies, and are marked so. A level's make-up is Löwdin's, in the free atoms' orbitals.", "dipole_and_polarisability": "ωB97M-V without its VV10 term, in PySCF, with all electrons in x2c-TZVPPall and diffuse functions. The polarisability is the electronic part alone, from the dipole in small static fields."}, "checks_against_measurements": ["On 13 measured peak cross sections of main-group molecules (etchants, CO2 and halides of Si, Ga, Ge and Sn), BEB on Hartree–Fock's levels is off by a mean of 1.54 Å² (20.6%), and it misses the limits that were set beforehand (20% in values, 50% in their differences, and 85% of those with the right sign). Its mean signed error is -9.8%, and its largest is 3.71 Å². Its differences between related molecules are 38% off, and 10 of the 11 that are clearly not zero have the right sign. On those 13, BEB on G₀W₀'s levels is off by 22.7%, and misses the limits too. On 7 more (alcohols, oxides of nitrogen and C2H2), which are too few to judge, the two are off by 12.5% and 20.6%, or 16.1% and 19.5% with a rough value for SiMe4.", "The rates, and the cross sections away from the peak, aren't checked.", "On 240 measured photoelectron bands up to 20 eV, of 50 small closed-shell molecules with no metal (matched in order), G₀W₀ is off by a mean of 0.24 eV (1.6%) and at most 1.0 eV, which passes the limit of 3% that was set beforehand. On 58 measured first bands of closed shells, many with heavy atoms, G₀W₀ is off by a mean of 0.15 eV (1.3%) and at most 0.5 eV, which passes the limit of 3% that was set beforehand. Radicals' aren't checked.", "On 16 measured polarisabilities (of hydrides, halides, three metallocenes and OsO4), ωB97M-V is off by a mean of 0.31 Å³ (3.6%), which passes the limit of 6% that was set beforehand, as do its trends. It had no case like this one, so this counts as unchecked."], "vertical_ionisation_energy_eV": {"ωB97M-V": 8.68, "PBE0-D3(BJ)": 8.52, "r²SCAN-D4": 8.38, "B2GP-PLYP-D3(BJ)": 8.75, "CCSD(T)": 8.76}, "Hartree–Fock_orbitals_[binding_eV,kinetic_eV,electrons]": [[9.8, 44.4, 2, "moved to the ionisation energy"], [11.5, 23.9, 2], [11.9, 23.7, 4], [11.9, 27.5, 2], [12.9, 26.7, 2], [13.0, 32.3, 2], [13.7, 37.3, 2], [13.9, 29.2, 2], [14.9, 22.9, 2], [15.6, 38.2, 2], [15.9, 32.8, 2], [16.2, 28.8, 4], [16.6, 27.0, 2], [18.0, 26.6, 2], [18.8, 33.0, 2], [18.9, 36.4, 2], [20.5, 40.0, 2], [24.7, 41.7, 2], [27.0, 37.4, 2], [28.2, 37.8, 2], [28.5, 14.6, 4], [32.2, 50.6, 2], [35.8, 48.4, 2], [307.4, 436.0, 8], [423.6, 601.8, 4]], "BEB_cross_section_Å²": {"10 eV": 0.198, "12 eV": 0.59, "15 eV": 2.68, "20 eV": 7.35, "30 eV": 14.4, "50 eV": 20.5, "70 eV": 21.8, "100 eV": 21.2, "200 eV": 16.8, "500 eV": 9.81, "1000 eV": 5.93}, "its_peak": {"eV": 74, "Å²": 21.8}, "BEB_rate_coefficient_for_Maxwellian_electrons_m³_per_s": {"kT = 2 eV": {"value": 4.7e-16, "with_the_methods'_highest_and_lowest_ionisation_energies": [4.5e-16, 5.2e-16]}, "kT = 3 eV": {"value": 3.9e-15, "with_the_methods'_highest_and_lowest_ionisation_energies": [3.8e-15, 4.1e-15]}, "kT = 5 eV": {"value": 2.6e-14, "with_the_methods'_highest_and_lowest_ionisation_energies": [2.6e-14, 2.7e-14]}, "kT = 10 eV": {"value": 1.4e-13, "with_the_methods'_highest_and_lowest_ionisation_energies": [1.4e-13, 1.5e-13]}}, "on_G₀W₀'s_levels": {"G₀W₀_levels_[binding_eV,kinetic_eV,electrons,make-up]": [[9.0, 46.2, 2, "82% N 2p"], [10.9, 24.2, 2, "97% Cl 3p"], [11.2, 29.6, 2, "74% Cl 3p"], [11.3, 23.0, 2, "97% Cl 3p"], [11.3, 26.3, 2, "82% Cl 3p"], [12.1, 30.8, 2, "49% Cl 3p, 21% N 2p"], [12.2, 27.7, 2, "68% Cl 3p"], [12.6, 37.2, 2, "40% N 2p, 20% C 2p"], [13.0, 29.7, 2, "34% C 2p, 22% N 2p"], [14.1, 22.6, 2, "54% Cl 3p"], [14.5, 37.5, 2, "49% C 2p, 25% N 2p"], [14.9, 35.1, 2, "52% C 2p, 29% H 1s"], [15.2, 29.4, 4, "57% C 2p, 29% H 1s"], [15.5, 27.6, 2, "54% C 2p, 30% H 1s"], [16.5, 27.0, 2, "54% C 2p, 24% N 2p"], [17.2, 33.0, 2, "46% C 2p, 29% N 2p"], [17.3, 36.8, 2, "43% C 2p, 28% N 2p"], [18.4, 40.3, 2, "32% C 2p, 21% N 2p"], [22.0, 43.3, 2, "32% C 2s, 30% H 1s"], [23.9, 38.2, 2, "39% C 2s, 26% N 2p"], [24.1, 14.8, 4, "83% Cl 3s"], [24.6, 38.9, 2, "48% C 2s, 24% H 1s"], [27.5, 51.2, 2, "45% N 2s, 24% C 2p"], [30.3, 49.0, 2, "41% N 2s, 31% C 2s"], [281.2, 435.5, 8, "99% C 1s", "DFT's"], [392.4, 601.3, 4, "100% N 1s", "DFT's"]], "BEB_cross_section_Å²": {"10 eV": 0.136, "12 eV": 0.788, "15 eV": 3.43, "20 eV": 8.97, "30 eV": 16.9, "50 eV": 23.2, "70 eV": 24.4, "100 eV": 23.6, "200 eV": 18.5, "500 eV": 10.7, "1000 eV": 6.46}, "its_peak": {"eV": 72, "Å²": 24.4}, "BEB_rate_coefficient_for_Maxwellian_electrons_m³_per_s": {"kT = 2 eV": 5.5e-16, "kT = 3 eV": 4.7e-15, "kT = 5 eV": 3.2e-14, "kT = 10 eV": 1.7e-13}, "agreement": "Its first level, at 8.99 eV, is 3% above ωB97M-V's vertical ionisation energy. Its peak is 12% above that on Hartree–Fock's levels, and its rate at kT = 3 eV is 22% above theirs."}, "in_ωB97M-V": {"dipole_moment_D": 6.67, "mean_polarisability_Å³": 16.9}, "atoms_in_ωB97X-D3(BJ)_Å": "Al 0.000 0.000 0.000; Cl -1.013 0.981 -1.566; Cl 0.931 1.271 1.399; C 2.132 -2.066 -1.188; N 0.976 -1.555 -0.487; C 0.089 -2.300 0.169; C 0.126 -3.791 0.305; N -0.855 -1.534 0.714; C -1.962 -2.046 1.488; H 1.854 -2.745 -2.011; H 2.678 -1.220 -1.627; H 2.827 -2.596 -0.514; H 0.269 -4.057 1.363; H -0.835 -4.218 -0.016; H 0.935 -4.237 -0.286; H -1.623 -2.620 2.367; H -2.625 -2.693 0.887; H -2.562 -1.202 1.853", "run_times": ["ωB97X-D3(BJ) relaxations of a neutral species, with its vibrations, and its single points in four functionals and with spin–orbit coupling, and its ions at that structure, its Hartree–Fock orbitals and its dipole in small fields, in PySCF (18 atoms): 769 s on 8 vCPUs (AMD EPYC).", "ωB97X-D3(BJ) single points of a neutral and its cation, with the neutral's Hartree–Fock orbitals and G0W0 levels, in PySCF (18 atoms): 234 s on 8 vCPUs (AMD EPYC)."]}